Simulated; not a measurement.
{"formula": "Pd3AuGa2", "space_group": "Ibam", "property": "optical response and colour of a metal", "method": {"name": "r²SCAN", "program": "dft", "known_error": "In our tests on 21 metals, its reflectance near 633 nm missed the measured one by 4 percentage points in the median, but by 19 to 28 in copper, TiN and AuAl₂, and in an earlier test by 38 in VN."}, "notes": ["The spectrum is that of independent particles, without local fields or spin–orbit coupling. The free electrons' damping isn't calculated, but taken as 0.1 eV. The transitions between bands are smeared by 0.1 eV, and their lifetimes, which would smooth peaks and dips, are left out.", "A reflectance is a flat surface's at normal incidence, and the colour is that of its mirror reflection in daylight. They and ε are means over polarisations. The film is free-standing and has that mean ε, and the sunlight is AM1.5G. The sphere is far smaller than the wavelength, and a value for a range is a mean over photon energy.", "The lowest plasmon is taken as the first energy at which ε₁ rises through zero with an ε₂ under 2, or under 5 if that zero is sharp."], "values": {"unscreened_plasma_energy_of_free_electrons_eV": 5.28, "least_unscreened_plasma_energy_over_polarisations_eV": 5.14, "polarisation_of_plasmon_and_onset": "none, as they are those of the mean ε", "lowest_plasmon_eV": null, "interband_onset_eV": null, "reflectance_percent": {"450 nm": 51, "550 nm": 56, "633 nm": 63, "650 nm": 63}, "permittivity_at_633_nm": {"ε1": -7.8, "ε2": 22}, "interband_ε2": {"0.5 eV": 35, "0.75 eV": 19, "1 eV": 9.4, "1.25 eV": 18, "1.5 eV": 31, "2 eV": 20, "3 eV": 12, "5 eV": 6.5}, "plasmonic_quality_−ε1/ε2_at_633_nm": 0.35, "colour_CIELAB": {"L*": 80, "a*": 3, "b*": 6, "C*": 7}, "sunlight_absorbed_by_an_opaque_piece_percent": 40, "daylight_through_a_10_nm_film_percent": 26, "width_of_hyperbolic_range_eV": 0.0, "absorption_of_a_small_sphere_in_water_um2_per_um3": {"400 to 700 nm": 17, "700 to 1350 nm": 5.6}, "mean_interband_ε2_from_800_to_2500_nm": 20}, "structure": {"cell": {"a": 5.335, "b": 13.299, "c": 5.346}, "sites": [["Pd", "4a", 0, 0, 0.25], ["Pd", "8j", 0.2306, 0.3196, 0], ["Au", "4b", 0.5, 0, 0.25], ["Ga", "8j", 0.221, 0.1369, 0]], "relaxed_in": "r²SCAN", "starting_structure": "a calculated one from the Alexandria database"}, "ground_state": {"method": "r²SCAN", "program": "dft", "energy_above_hull_meV_per_atom": 73, "magnetic_order": "none"}, "notes_on_the_results": {"notes": ["The free electrons' plasma energy is 5.28 eV (5.3 along a, 5.1 along b and 5.4 along c). The mean ε₁ first rises through zero at 1.11 eV, but with an ε₂ of 12 that is too damped to count as a plasmon. The mean ε has no plasmon up to 24 eV.", "Up to 8 eV, the mean ε₂ of the transitions between bands has a local peak of 31 at 1.6 eV. It is already over 1 at 0.3 eV, the lowest energy that is looked at, so no onset is given.", "At 633 nm, depending on the polarisation, it reflects 62% along a, 66% along b and 61% along c, a contrast of 5 points.", "Between 0.5 and 5 eV, a small sphere of it in water absorbs with its most prominent peak at 1.03 eV, where its cross-section for each volume is 10 μm² per μm³ and ε is −2.5 + 5.7i for the polarisation that absorbs most. By 5 eV that cross-section has risen further, to 78. The sphere's plasmon needs ε₁ near −3.5 and a small ε₂.", "From 7.22 eV to 8 eV, the highest that is looked at, ε₁ is negative for one polarisation and positive for another, and that is the widest of several such stretches. But to count as hyperbolic it has to be larger in size than ε₂ in both, and no such range is 0.05 eV wide. Within that stretch it comes nearest at 7.37 eV, where ε is 0.26 + 3.3i along a, −0.33 + 4.1i along b and −0.04 + 3.3i along c."]}, "run_times": {"this_property": ["r²SCAN single point with independent-particle optics (12 atoms, 320 k-points, 160-point k-mesh for the optics, 188 bands, k·p interpolation between the k-points): 6.9 min on 4 vCPUs (Intel Xeon)."]}}